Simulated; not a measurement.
{"formula": "Ce2Co3Ge5", "space_group": "Ibam", "property": "magnetic moments under pressure", "method": {"name": "r²SCAN, from cells of slightly less and more volume with the shape and atoms relaxed, at 0 K", "program": "dft", "known_error": "In our tests of r²SCAN on three strongly magnetic metals, the net moment's fall with pressure was within 12% of the measured one in two of them, but three times too small in YFe₂, and in 29 crystals whose d ln m/d ln V was 1 or more, another meta-GGA found no magnetic order in half, and typically differed by a factor of two in the rest."}, "notes": ["The remaining notes are on the crystal's structure and ground state.", "r²SCAN leaves the 4f electron of trivalent Ce at the Fermi level, which can make an insulator a metal. A partly filled 4f shell has several states in r²SCAN, and a calculation can end in one that is up to 0.1 eV per atom above the lowest. r²SCAN puts the magnetic metals Cr, Fe and Co too low in energy beside many of their compounds, so one that has been made can seem unstable, most of all where that element is among its competing phases.", "r²SCAN can give a metal moments that are too large, or that the real one lacks, and can choose the wrong order."], "caution": "The crystal's structure or ground state is in some doubt; see the notes after the results.", "values": {"log_moment_slope_with_log_volume": 3.15, "hydrostatic_bulk_modulus_GPa": 107}, "structure": {"cell": {"a": 9.715, "b": 11.713, "c": 5.88}, "sites": [["Ce", "8j", 0.2381, 0.3672, 0], ["Co", "4a", 0, 0, 0.25], ["Co", "8j", 0.1105, 0.6365, 0], ["Ge", "4b", 0.5, 0, 0.25], ["Ge", "8g", 0, 0.2365, 0.25], ["Ge", "8j", 0.1555, 0.1001, 0]], "relaxed_in": "r²SCAN", "starting_structure": "a calculated one from the Materials Project"}, "ground_state": {"method": "r²SCAN", "program": "dft", "energy_above_hull_meV_per_atom": 2, "magnetic_order": "ferrimagnetic", "kind_of_order_is_decided_in_this_method": false}, "notes_on_the_results": {"notes": ["With 2% less and more volume (steps of 0.02 in ln V), and the shape and atoms relaxed, in the same magnetic order, the pressure changes by +2.23 and −2.07 GPa, which is a bulk modulus of 107 GPa. Each 1% of volume changes a by 0.24%, b by 0.37% and c by 0.39%.", "The integral of the spin density's size, which is 0.32 μB per atom, changes by −7.02% when squeezed and by +5.58% when stretched, so d ln m/d ln V is 3.15. The net moment changes by −0.098 and +0.067 μB per formula unit.", "The remaining notes are on the crystal's structure and ground state.", "The magnetic order is undecided, since the lowest states are too close to rank with confidence.", "In its magnetic order, a distortion shifts atoms by up to 0.01 Å, which is averaged out in the structure that is given."]}, "run_times": {"this_property": ["r²SCAN relaxation in a fixed cell, with its SCF unconverged, 6 runs (20 atoms, 288 k-points, spin-polarised): 6.6 to 29 min each on 16 vCPUs, summing to 88 min.", "r²SCAN relaxation in a fixed cell, 6 runs (20 atoms, 288 k-points, spin-polarised): from 18 min (4 steps) to 52 min (5 steps) on 32 vCPUs, summing to 2.7 h.", "Together these used 110 vCPU-hours."]}}